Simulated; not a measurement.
{"formula": "Ca2Ag15In2", "space_group": "R-3m", "property": "optical response and colour of a metal", "method": {"name": "r²SCAN", "program": "dft", "known_error": "In our tests on 21 metals, its reflectance near 633 nm missed the measured one by 4 percentage points in the median, but by 19 to 28 in copper, TiN and AuAl₂, and in an earlier test by 38 in VN."}, "notes": ["The spectrum is that of independent particles, without local fields or spin–orbit coupling. The free electrons' damping isn't calculated, but taken as 0.1 eV. The transitions between bands are smeared by 0.1 eV, and their lifetimes, which would smooth peaks and dips, are left out.", "A reflectance is a flat surface's at normal incidence, and the colour is that of its mirror reflection in daylight. They and ε are means over polarisations. The film is free-standing and has that mean ε, and the sunlight is AM1.5G. The sphere is far smaller than the wavelength, and a value for a range is a mean over photon energy.", "r²SCAN puts the filled d bands of Ag too high, so any transitions from them begin too low, in a true metal by some tenths of an eV.", "The lowest plasmon is taken as the first energy at which ε₁ rises through zero with an ε₂ under 2, or under 5 if that zero is sharp. The strongest peak of energy loss can lie far higher."], "structure": {"cell": {"a": 9.656, "c": 14.138}, "sites": [["Ca", "6c", 0, 0, 0.3486], ["Ag", "9d", 0.5, 0, 0.5], ["Ag", "18f", 0.3098, 0, 0], ["Ag", "18h", 0.1641, 0.8359, 0.4874], ["In", "6c", 0, 0, 0.1032]], "relaxed_in": "r²SCAN", "starting_structure": "a calculated one from the Alexandria database"}, "values": {"unscreened_plasma_energy_of_free_electrons_eV": 5.09, "least_unscreened_plasma_energy_over_polarisations_eV": 4.95, "polarisation_of_plasmon_and_onset": "none, as they are those of the mean ε", "lowest_plasmon_eV": 7.76, "interband_onset_eV": null, "reflectance_percent": {"450 nm": 74, "550 nm": 84, "633 nm": 87, "650 nm": 87}, "permittivity_at_633_nm": {"ε1": -18, "ε2": 6.4}, "interband_ε2": {"0.5 eV": 155, "0.75 eV": 77, "1 eV": 36, "1.25 eV": 21, "1.5 eV": 12, "2 eV": 5.7, "3 eV": 2.9, "5 eV": 3.7}, "plasmonic_quality_−ε1/ε2_at_633_nm": 2.8, "colour_CIELAB": {"L*": 94, "a*": -2, "b*": 7, "C*": 8}, "sunlight_absorbed_by_an_opaque_piece_percent": 16, "daylight_through_a_10_nm_film_percent": 44, "width_of_hyperbolic_range_eV": 0.0, "absorption_of_a_small_sphere_in_water_um2_per_um3": {"400 to 700 nm": 33, "700 to 1350 nm": 1.7}, "mean_interband_ε2_from_800_to_2500_nm": 52}, "ground_state": {"method": "r²SCAN", "program": "dft", "energy_above_hull_meV_per_atom": 34, "magnetic_order": "none"}, "notes_on_the_results": {"notes": ["The free electrons' plasma energy is 5.09 eV (5.2 across c and 5.0 along c). With the transitions between bands, the lowest plasmon lies at 7.76 eV, where the mean ε₁ rises through zero and ε₂, with the free electrons' part, is 1.6. By axis, the lowest plasmons are: 7.85 eV across c and 7.56 eV along c.", "Up to 8 eV, the mean ε₂ of the transitions between bands has a local peak of 4.6 at 4.3 eV. It is already over 1 at 0.3 eV, the lowest energy that is looked at, so no onset is given. A clear window, in which it stays under 1 just above the plasmon, is looked for only where the plasmon lies under 5 eV.", "At 633 nm, depending on the polarisation, it reflects 84% across c and 92% along c, a contrast of 8 points.", "Between 0.5 and 5 eV, a small sphere of it in water absorbs with its most prominent peak at 3.18 eV, where its cross-section for each volume is 121 μm² per μm³ and ε is −3.6 + 2.7i for the polarisation that absorbs most. The sphere's plasmon needs ε₁ near −3.5 and a small ε₂.", "From 7.56 eV to 7.85 eV, ε₁ is negative for one polarisation and positive for another. But to count as hyperbolic it has to be larger in size than ε₂ in both, and no such range is 0.05 eV wide. Within that stretch it comes nearest at 7.68 eV, where ε is −0.08 + 1.7i across c and 0.07 + 1.6i along c."]}, "run_times": {"this_property": ["r²SCAN single point with independent-particle optics (19 atoms, 175 k-points, 286 bands, k·p interpolation between the k-points): 4.2 min on 4 vCPUs (Intel Xeon)."]}}